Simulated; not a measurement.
{"formula": "TiSe", "space_group": "P6_3/mmc", "property": "relaxed structure and formation energy", "method": {"name": "r²SCAN", "program": "dft", "known_error": "On compounds other than oxides and halides in our tests, it missed measured formation enthalpies by 0.06 eV per atom and volumes by 1.6% on average. Its competing phases and elements may have used one too. Put on one zero, their energies agreed within 0.13 meV per atom in nine of ten, but about one magnetic run in fifty ended in another state."}, "notes": ["The hull is built from a list of measured and predicted phases of these elements, in the same method. Most of those were relaxed by a learned potential and then loosely by DFT, which in a few left the potential's cell as it was.", "In our tests the cohesive energies of 22 transition metals missed by 0.4 eV per atom on average, and a compound carries its elements' errors in proportion.", "The states at the Fermi level are averaged over about 0.1 eV.", "The formation energy is relative to ω-Ti (lower in r²SCAN than its usual form) and trigonal Se.", "A real form can lie above another if it is made at high pressure or temperature. DFT can also misrank two forms, as r²SCAN puts rutile above anatase, and hcp Co above bcc.", "A non-collinear magnetic order, of which none was calculated, may be lower.", "Without a U, r²SCAN can turn an insulating sulfide or selenide with moments into a metal, as r²SCAN did GaV₄S₈ in our tests, though most such metals had no gap in HSE06 either."], "caution": "Some of these results are doubtful; see the notes after them.", "values": {"formation_energy_eV_per_atom": -1.246, "energy_above_hull_meV_per_atom": 34, "cohesive_energy_eV_per_atom": 4.85, "band_gap_eV": 0.0, "states_at_fermi_level_per_eV_per_atom": 0.57, "unenhanced_sommerfeld_coefficient_mJ_per_K2_per_mol_of_atoms": 1.33, "density_g_per_cm3": 5.83, "volume_Å3_per_atom": 18.06, "magnetic_order": "antiferromagnetic", "kind_of_order_is_decided_in_this_method": true, "net_moment_μB_per_formula_unit": 0.0, "dimensions_of_bonding": 3, "is_polar": false, "nearest_neighbours_Å": {"Ti–Se": 2.63}, "neighbours": {"Ti": "6 Se at 2.63 Å and 2 Ti at 3.31 Å [TiSe₆ octahedron, angles 85 to 95°]", "Se": "6 Ti at 2.63 Å"}, "lowest_mixture_of_other_formulas": [{"formula": "Ti5Se4", "space_group": "I4/m", "share_of_atoms": 0.562, "formation_energy_eV_per_atom": -1.177, "structure_is_from": "the Materials Project"}, {"formula": "Ti3Se4", "space_group": "P6_3/m", "share_of_atoms": 0.438, "formation_energy_eV_per_atom": -1.366, "structure_is_from": "the Materials Project"}], "energy_above_that_mixture_meV_per_atom": 13}, "measured": ["Measured at an unlisted temperature: a = 3.559 Å and c = 6.220 Å (Wyckoff, Crystal Structures, volume 1, 1963; COD 9008919). The relaxed volume is 5.8% larger.", "Measured on TiSe (phase not stated): formation enthalpy -222 kJ/mol (298.15 K, provisional value, uncertainty 42 kJ/mol, phase homogeneity range uncertain, calorimetry).", "Measured: volume 17.06 Å³/atom (diffraction)."], "structure": {"cell": {"a": 3.549, "c": 6.62}, "sites": [["Ti", "2a", 0, 0, 0], ["Se", "2c", "1/3", "2/3", 0.25]], "relaxed_in": "r²SCAN", "before_relaxation": {"source": "a measured one from the Crystallography Open Database", "space_group": "P6_3/mmc", "cell": {"a": 3.559, "c": 6.22}, "sites": [["Ti", "2a", 0, 0, 0], ["Se", "2c", "1/3", "2/3", 0.25]]}}, "notes_on_the_results": {"notes": ["DFT reaches this structure both by itself and after a learned potential has taken the relaxation's first steps. Its relaxation looked for no distortion of lower symmetry, except any that an order of spins or orbitals brings. A separate calculation of its harmonic phonons, in the same method, gave an imaginary mode. That may mean that the crystal would distort at 0 K, but in a metal or a magnet it can also be only an error of that calculation. These values are for the structure as given.", "Its volume ends 6% larger and its cell's c ends 6% longer than in the measured structure from which it began, which is beyond the usual error.", "Through its 6 Se, Ti shares faces with 2 Ti, edges with 6 Ti, and corners with 12 Ti (Ti–Se–Ti 134°).", "The crystal lies 34 meV per atom above another structure of this formula, one built by analogy with a form of TiS, in space group P-6m2. That structure has a formation energy of −1.281 eV per atom and 17.1 Å³ per atom, and is listed with 2 atoms in its primitive cell. On its own mesh of k-points, that structure's gap is zero in r²SCAN.", "The relaxed crystal is itself among the listed phases, one from the Materials Project, and the Materials Project or the COD lists a sample in its space group.", "Only some starts reach its moments, and DFT often gives such a metal moments that the real one lacks, so this one's may not be real.", "In its magnetic order, a distortion strains the crystal by up to 0.4%, which is averaged out in the structure that is given."]}, "run_times": {"relaxation_and_ground_state": ["r²SCAN single point, 28 runs: from 3 s (4 atoms, 726 k-points, light settings) to 18 s (8 atoms, 432 k-points, spin-polarised, light settings) on 4 vCPUs, summing to 3.8 min.", "r²SCAN single point, 8 runs (spin-polarised): from 12 s (16 atoms, 216 k-points, light settings) to 44 s (16 atoms, 1,100 k-points) on 16 vCPUs, summing to 2.8 min.", "r²SCAN relaxation, 5 runs (4 atoms, spin-polarised): from 6 s (320 k-points, 5 steps) to 21 s (726 k-points, 10 steps) on 4 vCPUs, summing to 58 s.", "r²SCAN relaxation, 8 runs: from 4 s (4 atoms, 3,610 k-points, 4 steps) to 26 s (16 atoms, 150 k-points, spin-polarised, 6 steps) on 16 vCPUs, summing to 93 s.", "r²SCAN single point with band energies (8 atoms, 2,000 k-points, bands at 282 k-points, spin-polarised): 31 s on 16 vCPUs (Intel Xeon).", "Together these used 97 vCPU-minutes."]}}